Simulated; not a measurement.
{"formula": "C8H6FKO3", "space_group": "P2_1/c", "property": "refractive index and optical absorption", "method": {"name": "r²SCAN+rVV10 by independent particles, moved to HSE06's gap, without excitons, local fields, phonons or spin–orbit coupling", "program": "dft", "known_error": "In our tests on 54 crystals with direct gaps over 1.2 eV, it missed the refractive index measured below the gap by 3% on average, while Abbe numbers were about a quarter too high, and absorption near the edge was often only half the measured."}, "notes": ["Local fields would lower the index and the absorption most for light polarised perpendicular to its layers. In our tests on four layered semiconductors, that index less the one within the layers was 0.2 to 0.6 too high, so a large birefringence may be half the real one, and a small one many times too small or of the wrong sign.", "Coordinates of k are in the reciprocal axes of the conventional cell.", "The remaining notes are on the crystal's structure and ground state.", "The gap in r²SCAN+rVV10 is typically 20 to 30% too narrow, by our tests."], "values": {"refractive_index_at_long_wavelengths": 1.67, "electronic_permittivity": 2.8, "refractive_index_at_589_nm": 1.71, "refractive_index_at_589_nm_by_polarisation": {"along b": 1.62, "at 30° from c": 1.68, "at 28° from a": 1.81}, "birefringence_at_long_wavelengths": 0.176, "birefringence_at_589_nm": 0.194, "abbe_number": 29, "onset_of_direct_absorption_at_1_per_μm_eV": 4.68, "onset_above_band_gap_eV": 0.06, "onset_of_direct_absorption_at_10_per_μm_eV": 4.8, "direct_absorption_at_589_nm_per_μm": 0, "efficiency_of_an_ideal_solar_cell_0.5_μm_thick_by_direct_absorption_percent": 0.0}, "structure": {"cell": {"a": 17.627, "b": 6.784, "c": 6.664, "beta": 92.54}, "sites": [["K", "4e", 0.0643, 0.0147, 0.2422], ["H", "4e", 0.1973, 0.7382, 0.1444], ["H", "4e", 0.2337, 0.5312, 0.2802], ["H", "4e", 0.2491, 0.1839, 0.1575], ["H", "4e", 0.3262, 0.6894, 0.1466], ["H", "4e", 0.3802, 0.1796, 0.0261], ["H", "4e", 0.4544, 0.6957, 0.0107], ["C", "4e", 0.1132, 0.5271, 0.2276], ["C", "4e", 0.1925, 0.5784, 0.1612], ["C", "4e", 0.2796, 0.0008, 0.4114], ["C", "4e", 0.2946, 0.1027, 0.2352], ["C", "4e", 0.3367, 0.6078, 0.0114], ["C", "4e", 0.3672, 0.101, 0.1619], ["C", "4e", 0.4092, 0.6112, 0.937], ["C", "4e", 0.4233, -0.0052, 0.2662], ["O", "4e", 0.0768, 0.1081, 0.6387], ["O", "4e", 0.091, 0.6281, 0.3725], ["O", "4e", 0.2074, 0.0173, 0.4768], ["F", "4e", 0.4943, -0.0086, 0.1972]], "relaxed_in": "r²SCAN+rVV10", "starting_structure": "a measured one from the Crystallography Open Database"}, "ground_state": {"method": "r²SCAN+rVV10", "program": "dft", "energy_above_hull_meV_per_atom": 255, "magnetic_order": "none"}, "notes_on_the_results": {"notes": ["Every transition is moved up by 0.87 eV, which makes the least direct gap 4.62 eV, as in HSE06. That is also its band gap.", "The transition across r²SCAN+rVV10's least direct gap, at the zone-boundary point k = (0.5, 0, 0), is forbidden or nearly so: its Kane energy 2|p|²/m is under 0.01 eV. The first transition at that point whose mean Kane energy is 1 eV or more lies 1.30 eV higher.", "Some polarisation reaches 1 per μm at 4.66 eV, and at 4.88 eV all of them do, a spread of 0.22 eV. The first polarisation lies nearly perpendicular to the ab plane and the last at 8° from a, 85° apart.", "Up to 12 eV, the mean ε₂, smoothed by 0.1 eV, has 6 peaks, of which the lowest in energy and the most prominent are 1.9 at 5.0 eV, 4.7 at 5.9 eV, 2.2 at 7.0 eV and 2.2 at 7.7 eV.", "The onsets share the error of HSE06's gap. In our tests on crystals other than halides to which it gave 4 to 6 eV, HSE06 missed 14 measured band gaps by 0.4 eV on average, nearly always too narrow, and 28 edges of absorption by as much, either way.", "The remaining notes are on the crystal's structure and ground state.", "Its volume ends 5% smaller than in the measured structure from which it began. The calculation leaves out thermal and zero-point expansion."]}, "run_times": {"this_property": ["HSE06 single point with band energies (76 atoms, 9 k-points, bands at 8 k-points): 29 s on 32 vCPUs (AMD EPYC).", "r²SCAN+rVV10 single point with independent-particle optics (76 atoms, 24 k-points, 12-point k-mesh for the optics, 333 bands, k·p interpolation between the k-points): 49 s on 16 vCPUs (AMD EPYC).", "r²SCAN+rVV10 single point with independent-particle optics (76 atoms, 24 k-points, 1 k-point for the optics, 117 empty bands): 41 s on 16 vCPUs (AMD EPYC).", "Together these used 39 vCPU-minutes."]}}